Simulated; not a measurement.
{"formula": "Li6Pd2O7", "space_group": "P-1", "property": "band gap", "method": {"name": "HSE06, without phonons or spin–orbit coupling, but for the values that name the coupling", "program": "dft", "known_error": "We have no test on such crystals, and in our tests on nine compounds of Pd, Pt or Ir without moments, none an oxide, fluoride or chloride, HSE06 missed the measured gap by 0.3 eV on average, either way."}, "notes": ["Coordinates of k are in the reciprocal axes of the conventional cell."], "structure": {"cell": {"a": 5.081, "b": 5.097, "c": 5.812, "alpha": 72.8, "beta": 88.84, "gamma": 79.54}, "sites": [["Li", "2i", 0.1287, 0.2942, 0.6928], ["Li", "2i", 0.137, 0.2702, 0.169], ["Li", "2i", 0.4227, 0.7234, 0.5564], ["Pd", "2i", 0.3694, 0.7526, 0.0649], ["O", "1a", 0, 0, 0], ["O", "2i", 0.237, 0.5199, 0.3639], ["O", "2i", 0.2745, 0.5096, 0.8759], ["O", "2i", 0.4912, 0.9948, 0.2405]], "relaxed_in": "r²SCAN", "starting_structure": "a calculated one from the Open Quantum Materials Database"}, "values": {"band_gap_eV": 2.44, "gap_type": "indirect", "valence_top_at": "zone-boundary point k = (0.5, 0, −0.5)", "conduction_bottom_at": "Γ", "least_direct_gap_eV": 2.62, "least_direct_gap_at": "zone-boundary point k = (0.5, 0, 0)", "band_gap_with_spin_orbit_eV": 2.44}, "ground_state": {"method": "r²SCAN", "program": "dft", "energy_above_hull_meV_per_atom": 46, "band_gap_eV": 1.21, "magnetic_order": "none"}, "notes_on_the_results": {"notes": ["Spin–orbit coupling doesn't change the gap in r²SCAN on this structure, and so is taken not to change HSE06's."]}, "run_times": {"this_property": ["HSE06 single point with band energies (15 atoms, 126 k-points, bands at 10 k-points): 43 s on 16 vCPUs (Intel Xeon).", "r²SCAN+SOC single point with band energies (15 atoms, 72 k-points, with a search for the band edges over many further k-points): 14 s on 16 vCPUs (Intel Xeon).", "Together these used 15 vCPU-minutes.", "Of these, the runs added for a study of the band edges with spin–orbit coupling (methods run: r²SCAN+SOC) used 3.7 vCPU-minutes.", "A calculation may also rest on runs that weren't added for it."]}}